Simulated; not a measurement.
{"formula": "Sr2MgSi2O7", "space_group": "P-42_1m", "property": "relaxed structure and ground state", "method": {"name": "rVV10", "program": "VASP 6.6.1", "in_general": "The crystal is relaxed with density functional theory in VASP, a plane-wave PAW code, using rVV10, a nonlocal van der Waals functional, with spin. DFT starts from a learned potential's guess (PET-MAD or PET-OMat) where that lies near the starting structure, and from the starting structure too where the guess goes far. A few collinear magnetic orders are tried wherever a moment survives, and the relaxation keeps the starting symmetry unless such an order lowers it. All this is at 0 K, for perfectly ordered crystals, without zero-point energy, spin–orbit coupling or a Hubbard U. VASP gives the energies, forces and stresses, and our own optimiser moves the atoms and the cell, with the stress corrected for the finite cutoff."}, "structure": {"cell": {"a": 8.071, "c": 5.204}, "sites": [["Sr", "4e", 0.1654, 0.6654, 0.4928], ["Mg", "2a", 0, 0, 0], ["Si", "4e", 0.3608, 0.8608, 0.0556], ["O", "2c", 0, 0.5, 0.835], ["O", "4e", 0.36, 0.86, 0.744], ["O", "8f", 0.0794, 0.1891, 0.8005]], "relaxed_in": "rVV10", "starting_structure": "a measured one from the Crystallography Open Database", "before_relaxation": {"space_group": "P-42_1m", "cell": {"a": 8.011, "c": 5.164}, "sites": [["Sr", "4e", 0.1659, 0.6659, 0.4926], ["Mg", "2a", 0, 0, 0], ["Si", "4e", 0.3647, 0.8647, 0.0542], ["O", "2c", 0, 0.5, 0.842], ["O", "4e", 0.3616, 0.8616, 0.7494], ["O", "8f", 0.0788, 0.1947, 0.8111]]}}, "values": {"volume_Å3_per_atom": 14.13, "density_g_per_cm3": 3.6, "formation_energy_eV_per_atom": -3.148, "band_gap_eV": 4.27, "least_direct_gap_eV": 4.53, "magnetic_order": "none"}, "measured": ["Measured at 293 K: a = 8.011 Å and c = 5.164 Å (Endo et al., Inorganic Chemistry, 2010; COD 4317123). The relaxed volume is 2.3% larger. In the measured cell, the relaxed fractional coordinates put every atom within 0.08 Å of its measured place."], "notes_on_the_results": {"notes": ["Relaxed Sr₂MgSi₂O₇: space group P-42_1m, 24 atoms in the primitive cell, 14.13 Å³ per atom, 3.60 g/cm³", "Neighbours: Sr has 8 O at 2.57 to 2.80 Å. Mg has 4 O at 1.95 Å [MgO₄ tetrahedron, angles 106 to 116°]. Si has 4 O (1 at 1.62, 2 at 1.65 and 1 at 1.69 Å) [SiO₄ tetrahedron, angles 102 to 117°]. O1 has 2 Si at 1.69 Å (141° apart) and 2 Sr at 2.59 Å. O2 has 1 Si at 1.62 Å and 3 Sr (1 at 2.58 and 2 at 2.76 Å). O3 has 1 Si at 1.65 Å, 1 Mg at 1.95 Å and 2 Sr at 2.57 and 2.80 Å. The shortest Mg–Si distance is 3.13 Å, Si–Si 3.18 Å, Sr–Si 3.19 Å, Sr–Sr 3.78 Å and Sr–Mg 3.96 Å.", "Formation energy: −3.148 eV per atom, from fcc Sr (space group Fm-3m), hcp Mg (space group P6_3/mmc), Si (space group Fd-3m) and O₂ molecules.", "Magnetism: no moments survive from a start with parallel spins.", "Band gap (rVV10): 4.27 eV, indirect, from Z to Γ. The least direct gap is 4.53 eV, at Γ."]}, "run_times": {"this_calculation": ["VASP, rVV10 single point, 2 runs (24 atoms): 69 s (16 k-points, spin-polarised, light settings) and 2.1 min (54 k-points) on 32 vCPUs.", "The learned potential PET-OMat, finite-difference Hessian to precondition DFT's relaxation (24 atoms): 9 s on 4 vCPUs (AMD EPYC).", "VASP, rVV10 relaxation (24 atoms, 16 k-points, 3 steps): 5.3 min on 32 vCPUs (AMD EPYC).", "VASP, rVV10 single point with band energies (24 atoms, 24 k-points, bands at 45 k-points): 3.3 min on 32 vCPUs (AMD EPYC).", "Together these used 6.3 vCPU-hours."]}}